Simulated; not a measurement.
{"material": "amorphous Ge₂₂Sb₂₀S₃₉Se₁₉", "nominal_atomic_percent": {"Ge": 22.0, "S": 39.0, "Sb": 20.0, "Se": 19.0}, "how_its_cells_were_made": "A learned potential (a NEP) cooled 6 melts of about 100 atoms (starting temperature 1200 K) at 0.7 K/ps, under 0.3 GPa, and another, PET-MAD, annealed them. VASP, in r²SCAN+rVV10 without spin, then relaxed each glass's atoms and volume at 0 K. The melts were cooled under a load, which was chosen to bring six trial glasses near their measured densities. So fast a quench leaves more disorder than a real glass has, and the composition may really crystallise or unmix.", "cell": "Number 6 of 6. One cell's values scatter about the glass's.", "atoms_in_the_cell": {"Ge": 22, "S": 39, "Sb": 20, "Se": 19}, "structure": {"method": "A learned potential's quench, last relaxed in r²SCAN+rVV10 by our DFT code.", "cubic_cell_side_angstrom": 14.176, "positions_angstrom": {"Ge": [[10.64, 12.88, 4.14], [11.5, 5.24, 6.57], [9.62, 4.81, 3.27], [7.73, 0.83, 8.22], [2.09, 3.41, 4.09], [7.23, 13.32, 2.83], [6.45, 13.38, 13.4], [2.64, 2.16, 0.42], [11.89, 1.32, 7.11], [13.62, 12.33, 6.85], [2.17, 10.8, 12.86], [7.64, 6.78, 4.18], [13.41, 2.98, 13.9], [2.43, 2.87, 11.7], [12.19, 9.23, 7.45], [4.91, 5.06, 10.18], [5.05, 12.92, 7.5], [11.02, 7.12, 10.21], [9.67, 7.09, 7.08], [1.92, 14.17, 6.08], [5.52, 4.94, 13.73], [7.27, 12.95, 11.11]], "S": [[4.06, 3.62, 5.26], [9.3, 12.15, 11.35], [9.8, 7.02, 3.59], [5.81, 0.9, 6.92], [7.43, 12.04, 4.61], [8.87, 2.54, 7.43], [2.87, 13.12, 7.96], [12.66, 13.63, 3.13], [7.52, 5.83, 0.01], [5.83, 4.13, 8.35], [8.41, 12.94, 7.71], [10.35, 4.15, 1.28], [5.6, 7.16, 10.43], [14.11, 0.76, 14.06], [4.22, 9.98, 12.45], [0.34, 3.41, 5.45], [1.91, 1.75, 2.65], [12.16, 3.66, 8.2], [12.44, 11.45, 0.02], [1.59, 12.41, 11.45], [13.29, 8.28, 1.77], [5.94, 9.74, 6.6], [10.75, 9.21, 10.88], [5.72, 3.78, 11.85], [2.89, 9.39, 9.13], [0.76, 1.88, 10.44], [9.3, 6.13, 9.2], [11.93, 2.6, 12.22], [9.47, 9.0, 0.01], [7.4, 4.65, 3.49], [2.44, 8.92, 3.79], [0.9, 12.14, 5.2], [0.77, 9.08, 12.58], [11.21, 0.75, 9.34], [11.52, 12.63, 6.31], [13.59, 10.74, 8.44], [7.64, 1.06, 13.67], [5.59, 0.61, 2.71], [4.25, 13.61, 13.39]], "Sb": [[13.14, 10.79, 2.31], [10.15, 3.08, 9.53], [13.59, 5.75, 4.92], [4.2, 8.22, 7.41], [5.39, 11.58, 9.85], [10.37, 12.19, 9.03], [5.08, 11.54, 5.2], [3.4, 6.75, 4.54], [3.32, 7.98, 11.15], [7.16, 2.19, 1.62], [9.97, 11.34, 0.58], [13.23, 0.58, 11.58], [1.35, 8.49, 0.89], [3.95, 2.75, 7.59], [6.45, 8.0, 0.41], [3.65, 13.69, 10.93], [12.42, 3.14, 2.2], [1.59, 9.19, 6.13], [11.68, 0.5, 1.15], [11.69, 8.53, 13.08]], "Se": [[12.83, 8.81, 5.23], [11.45, 6.02, 12.24], [10.77, 3.48, 4.81], [6.11, 8.22, 3.07], [1.21, 4.27, 13.53], [4.68, 3.49, 1.23], [7.29, 1.13, 10.5], [1.94, 11.09, 1.04], [7.34, 6.61, 6.48], [9.89, 9.76, 7.69], [9.09, 0.63, 2.85], [2.59, 4.75, 9.92], [4.14, 6.81, 14.0], [10.58, 10.5, 3.05], [1.44, 6.51, 6.47], [12.8, 7.19, 8.6], [2.09, 5.4, 2.77], [0.03, 0.25, 7.8], [6.81, 11.78, 1.02]]}}, "density": {"method": "The volume that VASP's r²SCAN+rVV10 gave after the learned potential's quench.", "known_error": "It was about 4% under the measured density in 32 chalcogenide glasses and films.", "g_per_cm3": 3.95}, "thermal_conductivity": {"method": "Calculated by the harmonic theory of Allen and Feldman, in r²SCAN+rVV10 without spin, by our plane-wave PAW DFT code. That relaxed the cell's atoms again at its volume, to 0.003 eV/Å, and found its force constants by perturbation theory, at 300 eV and Γ. They were interpolated to 4×4×4 wavevectors, with the long-ranged forces of the Born charges. A mode's diffusivity sums its couplings to the others by the heat flux, and we gave that sum's delta function a Gaussian's standard deviation of 0.48 meV, which is four spacings of the lower half of the modes. The modes have Bose–Einstein statistics, and the structure is frozen at every temperature. Anharmonicity, the long free paths of sound waves, any electrons' heat and a film's interfaces are left out.", "known_error": "It usually reads low, and it failed its check on changes. For about 35 chalcogenide glasses and films at room temperature, it gave a median of about 0.75 of the measured value, and 0.6 to 1.15 for eight in ten. Most bulk selenides read about 0.7, as did Ge₂Sb₂Te₅, the best-measured film, while one laboratory's films and two Te-rich glasses mostly read high. It followed the changes among bulk Ge–Ga–Se glasses, but among like tellurides it did worse than assuming none. Other temperatures are unchecked, and many such glasses soften or crystallise below 600 K.", "cautions": ["Some of these results are doubtful; see the notes after them."], "at_300_k_w_per_m_k": 0.184, "along_x_y_and_z_at_300_k_w_per_m_k": [0.176, 0.171, 0.206], "by_temperature_w_per_m_k": {"100 K": 0.157, "150 K": 0.171, "200 K": 0.178, "250 K": 0.182, "300 K": 0.184, "400 K": 0.186, "500 K": 0.187, "600 K": 0.188}, "notes_on_the_results": {"cautions": ["In this cell, some interpolated modes away from Γ are imaginary, and are left out."]}}, "dielectric_response": {"method": "Perturbation theory in r²SCAN+rVV10 by our DFT code, on one shifted k-point, with the ions' part from the harmonic modes at Γ. One soft mode can dominate that part in a cell.", "known_error": "These weren't checked against measurements, and defect levels in a quenched cell's gap can inflate them. In 99 chalcogenide cells the electronic constant was a median 6% above that of a method in VASP, and the static one 9%. In this cell, the program warned that the k-points may be too few for this response.", "electronic_dielectric_constant": 8.46, "static_dielectric_constant": 19.8, "mean_born_charges_e": {"Ge": 2.43, "S": -1.97, "Sb": 2.81, "Se": -1.74}}, "run_times": ["r²SCAN+rVV10 relaxation, perturbation theory with a field and Allen–Feldman sums in our DFT code (100 atoms): 773 s on 16 vCPUs (AMD EPYC)."]}